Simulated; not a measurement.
{"material": "amorphous Mg₀.₆B₀.₄O₁.₂ on 4H-SiC", "family": "amorphous insulators on GaN and silicon carbide", "design": {"channel": "4H-SiC", "host": "Mg", "guest": "B", "share": 0.4, "nitrogen": 0}, "what": "one periodic stack of amorphous Mg₀.₆B₀.₄O₁.₂ and 4H-SiC(0001), with two interfaces", "formula": "Mg33B22C120H24O78Si120", "method": "Quenched from the melt with the learned potential PET-MAD, and partly relaxed in r²SCAN with the channel's inner planes held. The barriers use this stack's line-up, HSE06 edges for the channel, and dielectric-dependent PBE0 edges for the vibrating glass. The channel is two mirrored halves, whose backs are capped with hydrogen and face each other across a gap.", "check_against_measurements": {"summary": "Barriers for holes were compared with 18 photoemission values from three groups, mostly of simple oxides on GaN. A change of insulator within one group's values was 0.63 eV off, against 1.03 eV for predicting no change, but among the metal oxides alone it was hardly better than predicting no change. Barriers for electrons failed the same check (1.6 eV off, no better than no change), and oxynitrides, the interface's own dipole and the other properties are unchecked.", "properties": {"barrier for holes": {"bar": "missed, with an error in a change of 0.63 eV, where 0.5 was allowed and predicting no change gives 1.03", "least_change_taken_as_resolved": "0.65 eV"}}, "failed": {"barrier for electrons": "an error in a change of 1.63 eV, against a bar of 0.50 and 1.60 for predicting no change"}}, "known_limit": "Against 12 measured cases on GaN and SiC, ten of this method's conduction edges were within about 0.8 eV, as often high as low. MgO's was about 3 eV too low, and that of an oxide of Al and Ti 1.5 eV too high. So a change in the barrier for electrons between insulators was no better than predicting none.", "caveats": ["By our own rule, a cell is partly crystallised if its cations' strongest Bragg peak is over half a perfect crystal's. Glassy ones have 0.15 to 0.4 of it, and some lie between.", "The hybrid's gaps of these glasses can miss those of real films by about 2 eV either way. Silica's is 9.9 eV against a measured 8.9 (Afanas'ev and Stesmans, 2000), and MgO's barriers on GaN are 2.3 eV for holes and 0.1 for electrons, against a measured 1.2 and 2.8 (Supardan and colleagues, 2019)."], "why_null": "On GaN, this method put the conduction edge about 3 eV too low for MgO, and 1.5 eV too high for an oxide of Al and Ti, so it gives no barrier for electrons for insulators like those.", "quench_ps": 14.1, "partly_crystallised": false, "strongest_bragg_peak_of_the_cations": 0.146, "barriers_ev": {"electrons": null, "holes": 3.122}, "r2scan_gap_at_one_k_point_ev": 2.042, "largest_force_left_ev_angstrom": 0.064, "structure_from_learned_potential": {"lattice_angstrom": [[9.228, 5.328, 0.0], [-9.228, 5.328, 0.0], [0.0, 0.0, 45.605]], "sites_fractional": [["Si", 0.9986, 0.4981, 0.5993], ["Si", 0.1616, 0.8315, 0.6003], ["Si", 0.9991, 0.9998, 0.6011], ["Si", 0.1666, 0.3317, 0.6008], ["Si", 0.3306, 0.6684, 0.603], ["Si", 0.3295, 0.1639, 0.6016], ["Si", 0.4984, 0.4992, 0.6022], ["Si", 0.6627, 0.8325, 0.603], ["Si", 0.5015, 0.0055, 0.6012], ["Si", 0.6616, 0.3281, 0.5993], ["Si", 0.8301, 0.6681, 0.6018], ["Si", 0.838, 0.174, 0.5996], ["C", 0.1646, 0.6655, 0.5872], ["C", 0.3327, 0.9995, 0.5875], ["C", 0.1651, 0.1649, 0.5867], ["C", 0.3334, 0.502, 0.5884], ["C", 0.4982, 0.8356, 0.5888], ["C", 0.4971, 0.3321, 0.5873], ["C", 0.6636, 0.6669, 0.5878], ["C", 0.831, 0.0012, 0.5885], ["C", 0.6681, 0.1673, 0.5864], ["C", 0.8298, 0.4989, 0.5881], ["C", 0.9956, 0.8325, 0.5868], ["C", 0.0026, 0.3353, 0.5856], ["Si", 0.1668, 0.6664, 0.5458], ["Si", 0.3332, 1.0, 0.5459], ["Si", 0.1664, 0.1661, 0.5457], ["Si", 0.3336, 0.5007, 0.5464], ["Si", 0.4996, 0.8335, 0.5465], ["Si", 0.4991, 0.3332, 0.5458], ["Si", 0.6659, 0.6668, 0.5463], ["Si", 0.8328, 0.9999, 0.5462], ["Si", 0.6668, 0.1665, 0.5451], ["Si", 0.8325, 0.5001, 0.5458], ["Si", 0.9989, 0.8333, 0.5457], ["Si", 0.0009, 0.3336, 0.545], ["C", 0.1667, 0.5, 0.532], ["C", 0.3333, 0.8333, 0.532], ["C", 0.1667, 1.0, 0.532], ["C", 0.3333, 0.3333, 0.532], ["C", 0.5, 0.6667, 0.532], ["C", 0.5, 0.1667, 0.532], ["C", 0.6667, 0.5, 0.532], ["C", 0.8333, 0.8333, 0.532], ["C", 0.6667, 1.0, 0.532], ["C", 0.8333, 0.3333, 0.532], ["C", 0.0, 0.6667, 0.532], ["C", 0.0, 0.1667, 0.532], ["Si", 0.1667, 0.5, 0.4905], ["Si", 0.3333, 0.8333, 0.4905], ["Si", 0.1667, 1.0, 0.4905], ["Si", 0.3333, 0.3333, 0.4905], ["Si", 0.5, 0.6667, 0.4905], ["Si", 0.5, 0.1667, 0.4905], ["Si", 0.6667, 0.5, 0.4905], ["Si", 0.8333, 0.8333, 0.4905], ["Si", 0.6667, 1.0, 0.4905], ["Si", 0.8333, 0.3333, 0.4905], ["Si", 0.0, 0.6667, 0.4905], ["Si", 0.0, 0.1667, 0.4905], ["C", 0.1667, 0.6667, 0.4767], ["C", 0.3333, 0.0, 0.4767], ["C", 0.1667, 0.1667, 0.4767], ["C", 0.3333, 0.5, 0.4767], ["C", 0.5, 0.8333, 0.4767], ["C", 0.5, 0.3333, 0.4767], ["C", 0.6667, 0.6667, 0.4767], ["C", 0.8333, 0.0, 0.4767], ["C", 0.6667, 0.1667, 0.4767], ["C", 0.8333, 0.5, 0.4767], ["C", 0.0, 0.8333, 0.4767], ["C", 0.0, 0.3333, 0.4767], ["Si", 0.1667, 0.6667, 0.4353], ["Si", 0.3333, 0.0, 0.4353], ["Si", 0.1667, 0.1667, 0.4353], ["Si", 0.3333, 0.5, 0.4353], ["Si", 0.5, 0.8333, 0.4353], ["Si", 0.5, 0.3333, 0.4353], ["Si", 0.6667, 0.6667, 0.4353], ["Si", 0.8333, 0.0, 0.4353], ["Si", 0.6667, 0.1667, 0.4353], ["Si", 0.8333, 0.5, 0.4353], ["Si", 0.0, 0.8333, 0.4353], ["Si", 0.0, 0.3333, 0.4353], ["C", 1.0, 0.5, 0.4216], ["C", 0.1667, 0.8333, 0.4216], ["C", 0.0, 0.0, 0.4216], ["C", 0.1667, 0.3333, 0.4216], ["C", 0.3333, 0.6667, 0.4216], ["C", 0.3333, 0.1667, 0.4216], ["C", 0.5, 0.5, 0.4216], ["C", 0.6667, 0.8333, 0.4216], ["C", 0.5, 1.0, 0.4216], ["C", 0.6667, 0.3333, 0.4216], ["C", 0.8333, 0.6667, 0.4216], ["C", 0.8333, 0.1667, 0.4216], ["Si", 1.0, 0.5, 0.3801], ["Si", 0.1667, 0.8333, 0.3801], ["Si", 0.0, 0.0, 0.3801], ["Si", 0.1667, 0.3333, 0.3801], ["Si", 0.3333, 0.6667, 0.3801], ["Si", 0.3333, 0.1667, 0.3801], ["Si", 0.5, 0.5, 0.3801], ["Si", 0.6667, 0.8333, 0.3801], ["Si", 0.5, 1.0, 0.3801], ["Si", 0.6667, 0.3333, 0.3801], ["Si", 0.8333, 0.6667, 0.3801], ["Si", 0.8333, 0.1667, 0.3801], ["C", 0.1667, 0.6667, 0.3662], ["C", 0.3333, 0.0, 0.3662], ["C", 0.1667, 0.1667, 0.3662], ["C", 0.3333, 0.5, 0.3662], ["C", 0.5, 0.8333, 0.3662], ["C", 0.5, 0.3333, 0.3662], ["C", 0.6667, 0.6667, 0.3662], ["C", 0.8333, 0.0, 0.3662], ["C", 0.6667, 0.1667, 0.3662], ["C", 0.8333, 0.5, 0.3662], ["C", 0.0, 0.8333, 0.3662], ["C", 0.0, 0.3333, 0.3662], ["H", 0.1667, 0.6667, 0.3428], ["H", 0.3333, 0.0, 0.3428], ["H", 0.1667, 0.1667, 0.3428], ["H", 0.3333, 0.5, 0.3428], ["H", 0.5, 0.8333, 0.3428], ["H", 0.5, 0.3333, 0.3428], ["H", 0.6667, 0.6667, 0.3428], ["H", 0.8333, 0.0, 0.3428], ["H", 0.6667, 0.1667, 0.3428], ["H", 0.8333, 0.5, 0.3428], ["H", 0.0, 0.8333, 0.3428], ["H", 0.0, 0.3333, 0.3428], ["Si", 0.9982, 0.5057, 0.0004], ["Si", 0.1679, 0.836, 0.0001], ["Si", 0.0055, 0.0035, 0.9978], ["Si", 0.1639, 0.3364, 0.9998], ["Si", 0.3304, 0.6644, 0.9995], ["Si", 0.3352, 0.1702, 0.9998], ["Si", 0.4974, 0.4996, 0.9979], ["Si", 0.665, 0.8337, 0.0076], ["Si", 0.4967, 0.0031, 0.9978], ["Si", 0.6684, 0.3387, 0.9985], ["Si", 0.8332, 0.6691, 0.0017], ["Si", 0.8294, 0.1671, 0.0009], ["C", 0.1676, 0.6687, 0.0143], ["C", 0.3341, 0.0027, 0.0138], ["C", 0.1666, 0.1696, 0.0132], ["C", 0.3327, 0.5003, 0.0134], ["C", 0.4984, 0.836, 0.0129], ["C", 0.5012, 0.3371, 0.0134], ["C", 0.6633, 0.6662, 0.0141], ["C", 0.8351, 0.0011, 0.0127], ["C", 0.6638, 0.1669, 0.013], ["C", 0.8319, 0.5022, 0.0147], ["C", 0.001, 0.8375, 0.0138], ["C", 0.9964, 0.3344, 0.0136], ["Si", 0.1665, 0.6667, 0.0552], ["Si", 0.3338, 0.0009, 0.0549], ["Si", 0.1671, 0.167, 0.0547], ["Si", 0.3329, 0.4993, 0.0548], ["Si", 0.4988, 0.834, 0.0556], ["Si", 0.5001, 0.334, 0.0546], ["Si", 0.6656, 0.6654, 0.056], ["Si", 0.8348, 0.0008, 0.0557], ["Si", 0.6656, 0.1672, 0.0547], ["Si", 0.8331, 0.5, 0.0554], ["Si", 0.0012, 0.8346, 0.055], ["Si", 0.9995, 0.334, 0.0551], ["C", 0.1667, 0.5, 0.0689], ["C", 0.3333, 0.8333, 0.0689], ["C", 0.1667, 1.0, 0.0689], ["C", 0.3333, 0.3333, 0.0689], ["C", 0.5, 0.6667, 0.0689], ["C", 0.5, 0.1667, 0.0689], ["C", 0.6667, 0.5, 0.0689], ["C", 0.8333, 0.8333, 0.0689], ["C", 0.6667, 1.0, 0.0689], ["C", 0.8333, 0.3333, 0.0689], ["C", 0.0, 0.6667, 0.0689], ["C", 0.0, 0.1667, 0.0689], ["Si", 0.1667, 0.5, 0.1104], ["Si", 0.3333, 0.8333, 0.1104], ["Si", 0.1667, 1.0, 0.1104], ["Si", 0.3333, 0.3333, 0.1104], ["Si", 0.5, 0.6667, 0.1104], ["Si", 0.5, 0.1667, 0.1104], ["Si", 0.6667, 0.5, 0.1104], ["Si", 0.8333, 0.8333, 0.1104], ["Si", 0.6667, 1.0, 0.1104], ["Si", 0.8333, 0.3333, 0.1104], ["Si", 0.0, 0.6667, 0.1104], ["Si", 0.0, 0.1667, 0.1104], ["C", 0.1667, 0.6667, 0.1243], ["C", 0.3333, 0.0, 0.1243], ["C", 0.1667, 0.1667, 0.1243], ["C", 0.3333, 0.5, 0.1243], ["C", 0.5, 0.8333, 0.1243], ["C", 0.5, 0.3333, 0.1243], ["C", 0.6667, 0.6667, 0.1243], ["C", 0.8333, 0.0, 0.1243], ["C", 0.6667, 0.1667, 0.1243], ["C", 0.8333, 0.5, 0.1243], ["C", 0.0, 0.8333, 0.1243], ["C", 0.0, 0.3333, 0.1243], ["Si", 0.1667, 0.6667, 0.1656], ["Si", 0.3333, 0.0, 0.1656], ["Si", 0.1667, 0.1667, 0.1656], ["Si", 0.3333, 0.5, 0.1656], ["Si", 0.5, 0.8333, 0.1656], ["Si", 0.5, 0.3333, 0.1656], ["Si", 0.6667, 0.6667, 0.1656], ["Si", 0.8333, 0.0, 0.1656], ["Si", 0.6667, 0.1667, 0.1656], ["Si", 0.8333, 0.5, 0.1656], ["Si", 0.0, 0.8333, 0.1656], ["Si", 0.0, 0.3333, 0.1656], ["C", 1.0, 0.5, 0.1793], ["C", 0.1667, 0.8333, 0.1793], ["C", 0.0, 0.0, 0.1793], ["C", 0.1667, 0.3333, 0.1793], ["C", 0.3333, 0.6667, 0.1793], ["C", 0.3333, 0.1667, 0.1793], ["C", 0.5, 0.5, 0.1793], ["C", 0.6667, 0.8333, 0.1793], ["C", 0.5, 1.0, 0.1793], ["C", 0.6667, 0.3333, 0.1793], ["C", 0.8333, 0.6667, 0.1793], ["C", 0.8333, 0.1667, 0.1793], ["Si", 1.0, 0.5, 0.2208], ["Si", 0.1667, 0.8333, 0.2208], ["Si", 0.0, 0.0, 0.2208], ["Si", 0.1667, 0.3333, 0.2208], ["Si", 0.3333, 0.6667, 0.2208], ["Si", 0.3333, 0.1667, 0.2208], ["Si", 0.5, 0.5, 0.2208], ["Si", 0.6667, 0.8333, 0.2208], ["Si", 0.5, 1.0, 0.2208], ["Si", 0.6667, 0.3333, 0.2208], ["Si", 0.8333, 0.6667, 0.2208], ["Si", 0.8333, 0.1667, 0.2208], ["C", 0.1667, 0.6667, 0.2347], ["C", 0.3333, 0.0, 0.2347], ["C", 0.1667, 0.1667, 0.2347], ["C", 0.3333, 0.5, 0.2347], ["C", 0.5, 0.8333, 0.2347], ["C", 0.5, 0.3333, 0.2347], ["C", 0.6667, 0.6667, 0.2347], ["C", 0.8333, 0.0, 0.2347], ["C", 0.6667, 0.1667, 0.2347], ["C", 0.8333, 0.5, 0.2347], ["C", 0.0, 0.8333, 0.2347], ["C", 0.0, 0.3333, 0.2347], ["H", 0.1667, 0.6667, 0.2581], ["H", 0.3333, 0.0, 0.2581], ["H", 0.1667, 0.1667, 0.2581], ["H", 0.3333, 0.5, 0.2581], ["H", 0.5, 0.8333, 0.2581], ["H", 0.5, 0.3333, 0.2581], ["H", 0.6667, 0.6667, 0.2581], ["H", 0.8333, 0.0, 0.2581], ["H", 0.6667, 0.1667, 0.2581], ["H", 0.8333, 0.5, 0.2581], ["H", 0.0, 0.8333, 0.2581], ["H", 0.0, 0.3333, 0.2581], ["Mg", 0.9894, 0.6819, 0.9446], ["O", 0.8162, 0.2664, 0.7259], ["O", 0.0922, 0.5064, 0.7454], ["O", 0.8457, 0.993, 0.6878], ["Mg", 0.8346, 0.0113, 0.7757], ["O", 0.565, 0.1743, 0.6817], ["B", 0.8249, 0.7287, 0.7445], ["O", 0.1519, 0.1453, 0.6847], ["O", 0.887, 0.5212, 0.8597], ["Mg", 0.9737, 0.443, 0.7091], ["B", 0.816, 0.0945, 0.9381], ["Mg", 0.3468, 0.1841, 0.8125], ["Mg", 0.9423, 0.9383, 0.9233], ["O", 0.8172, 0.6635, 0.6377], ["Mg", 0.2291, 0.0623, 0.8696], ["O", 0.827, 0.6713, 0.9668], ["O", 0.4849, 0.1885, 0.9011], ["O", 0.3015, 0.6481, 0.9078], ["Mg", 0.9772, 0.702, 0.8828], ["B", 0.0397, 0.0203, 0.8169], ["Mg", 0.3709, 0.5448, 0.9345], ["O", 0.018, 0.0213, 0.9621], ["O", 0.1604, 0.3188, 0.6362], ["O", 0.975, 0.8335, 0.6915], ["O", 0.1669, 0.8312, 0.9648], ["Mg", 0.008, 0.0076, 0.7188], ["Mg", 0.1696, 0.9839, 0.6614], ["O", 0.1179, 0.1045, 0.9011], ["B", 0.3452, 0.3945, 0.7748], ["O", 0.269, 0.9069, 0.6855], ["Mg", 0.6697, 0.4884, 0.6561], ["O", 0.8322, 0.1658, 0.9644], ["B", 0.574, 0.1714, 0.652], ["O", 0.8784, 0.7404, 0.9131], ["O", 0.5221, 0.044, 0.7699], ["Mg", 0.0423, 0.587, 0.8285], ["O", 0.5049, 0.5128, 0.9623], ["O", 0.9962, 0.9957, 0.6372], ["O", 0.7172, 0.0112, 0.7283], ["O", 0.5482, 0.7631, 0.8428], ["O", 0.339, 0.1732, 0.9641], ["B", 0.9769, 0.7195, 0.7044], ["Mg", 0.5051, 0.184, 0.9438], ["O", 0.9324, 0.6924, 0.7349], ["O", 0.1621, 0.1131, 0.8327], ["Mg", 0.0583, 0.3284, 0.7648], ["O", 0.3672, 0.3443, 0.7017], ["Mg", 0.9882, 0.5928, 0.7653], ["O", 0.966, 0.1621, 0.738], ["B", 0.3189, 0.8558, 0.7059], ["B", 0.129, 0.8725, 0.7974], ["B", 0.9532, 0.3496, 0.6495], ["O", 0.4198, 0.3201, 0.7782], ["O", 0.2558, 0.9947, 0.7902], ["B", 0.2517, 0.2111, 0.7077], ["O", 0.0139, 0.6276, 0.6923], ["O", 0.3296, 0.7319, 0.6995], ["Mg", 0.5274, 0.4315, 0.7332], ["O", 0.1479, 0.8249, 0.6351], ["B", 0.7257, 0.9266, 0.7055], ["O", 0.2698, 0.3512, 0.9111], ["O", 0.6899, 0.6181, 0.7485], ["B", 0.4495, 0.9173, 0.7556], ["O", 0.9945, 0.4804, 0.6359], ["B", 0.5948, 0.2839, 0.7023], ["B", 0.5102, 0.2785, 0.877], ["Mg", 0.4147, 0.7551, 0.8731], ["O", 0.3851, 0.9321, 0.8633], ["O", 0.4973, 0.4847, 0.6384], ["B", 0.7591, 0.3992, 0.8666], ["O", 0.5676, 0.9166, 0.9013], ["Mg", 0.6874, 0.6249, 0.9359], ["O", 0.1048, 0.2839, 0.8693], ["B", 0.2452, 0.8277, 0.8576], ["Mg", 0.5853, 0.7235, 0.7544], ["Mg", 0.2983, 0.6217, 0.7381], ["Mg", 0.9404, 0.3063, 0.8801], ["B", 0.6082, 0.796, 0.8184], ["O", 0.3495, 0.9165, 0.734], ["O", 0.4477, 0.7906, 0.7587], ["O", 0.7509, 0.9434, 0.9359], ["O", 0.3379, 0.6693, 0.9643], ["Mg", 0.1976, 0.1989, 0.9433], ["O", 0.6467, 0.306, 0.6365], ["O", 0.8367, 0.2062, 0.7833], ["O", 0.6674, 0.3358, 0.9634], ["O", 0.8629, 0.8696, 0.7482], ["Mg", 0.3611, 0.0961, 0.7528], ["O", 0.1273, 0.7154, 0.9122], ["B", 0.1571, 0.6053, 0.907], ["O", 0.0472, 0.4666, 0.9063], ["O", 0.099, 0.7306, 0.7952], ["Mg", 0.9977, 0.1577, 0.6624], ["O", 0.1569, 0.3406, 0.9639], ["O", 0.3247, 0.1602, 0.6373], ["O", 0.9962, 0.3867, 0.8173], ["O", 0.2184, 0.6901, 0.8518], ["O", 0.6702, 0.8274, 0.7936], ["O", 0.2186, 0.3536, 0.7898], ["O", 0.62, 0.7867, 0.7025], ["O", 0.8307, 0.4217, 0.7865], ["Mg", 0.6851, 0.2354, 0.7599], ["Mg", 0.8327, 0.8352, 0.6603], ["B", 0.1658, 0.2549, 0.8929], ["O", 0.9946, 0.5132, 0.965], ["Mg", 0.5674, 0.0766, 0.8803], ["O", 0.7462, 0.2627, 0.8672], ["O", 0.6604, 0.4268, 0.6954], ["O", 0.1335, 0.8568, 0.8603], ["O", 0.9528, 0.0743, 0.8105], ["O", 0.8835, 0.1811, 0.9156], ["Mg", 0.1796, 0.7054, 0.663], ["B", 0.6253, 0.8526, 0.9178], ["B", 0.8817, 0.335, 0.7977], ["O", 0.5771, 0.7099, 0.9189], ["Mg", 0.3161, 0.813, 0.9413], ["O", 0.2187, 0.1304, 0.7325], ["O", 0.9922, 0.3393, 0.6767], ["O", 0.6398, 0.4107, 0.875], ["O", 0.4175, 0.2264, 0.8541], ["O", 0.8634, 0.212, 0.6357], ["B", 0.8383, 0.1539, 0.7291], ["O", 0.3282, 0.679, 0.6388], ["O", 0.6583, 0.826, 0.6389], ["Mg", 0.4904, 0.7586, 0.6678], ["O", 0.5234, 0.0415, 0.6374], ["Mg", 0.999, 0.3601, 0.9433], ["O", 0.3972, 0.509, 0.7543], ["Mg", 0.3213, 0.3235, 0.6583], ["Mg", 0.1002, 0.2699, 0.8265], ["O", 0.0127, 0.8875, 0.8072], ["O", 0.4839, 0.9981, 0.9617], ["O", 0.5459, 0.2494, 0.7309]]}, "structure_after_r2scan": {"lattice_angstrom": [[9.228, 5.328, 0.0], [-9.228, 5.328, 0.0], [0.0, 0.0, 45.605]], "sites_fractional": [["Si", 0.9992, 0.4958, 0.5993], ["Si", 0.1621, 0.8289, 0.6001], ["Si", 0.9999, 0.9974, 0.6008], ["Si", 0.1672, 0.3296, 0.6006], ["Si", 0.3316, 0.6662, 0.6026], ["Si", 0.3301, 0.1614, 0.6014], ["Si", 0.499, 0.4974, 0.6022], ["Si", 0.6636, 0.8302, 0.6028], ["Si", 0.5018, 0.0029, 0.6008], ["Si", 0.6621, 0.3256, 0.5991], ["Si", 0.8307, 0.6652, 0.6016], ["Si", 0.8382, 0.1714, 0.5993], ["C", 0.1651, 0.6633, 0.5872], ["C", 0.3328, 0.9972, 0.5873], ["C", 0.1658, 0.1632, 0.5867], ["C", 0.3339, 0.5, 0.5883], ["C", 0.4991, 0.8337, 0.5886], ["C", 0.4978, 0.3303, 0.5873], ["C", 0.6643, 0.6649, 0.5877], ["C", 0.8317, 0.9992, 0.5884], ["C", 0.6686, 0.1651, 0.5862], ["C", 0.8305, 0.4966, 0.588], ["C", 0.9963, 0.8303, 0.5867], ["C", 0.003, 0.3333, 0.5856], ["Si", 0.1667, 0.6659, 0.5458], ["Si", 0.3332, 0.9995, 0.5459], ["Si", 0.1665, 0.1658, 0.5457], ["Si", 0.3337, 0.5003, 0.5464], ["Si", 0.4997, 0.8332, 0.5464], ["Si", 0.4992, 0.3329, 0.5458], ["Si", 0.666, 0.6664, 0.5462], ["Si", 0.8328, 0.9995, 0.5462], ["Si", 0.6669, 0.1661, 0.5451], ["Si", 0.8326, 0.4997, 0.5458], ["Si", 0.9989, 0.8328, 0.5457], ["Si", 0.0011, 0.3334, 0.545], ["C", 0.1667, 0.5, 0.532], ["C", 0.3333, 0.8333, 0.532], ["C", 0.1667, 1.0, 0.532], ["C", 0.3333, 0.3333, 0.532], ["C", 0.5, 0.6667, 0.532], ["C", 0.5, 0.1667, 0.532], ["C", 0.6667, 0.5, 0.532], ["C", 0.8333, 0.8333, 0.532], ["C", 0.6667, 1.0, 0.532], ["C", 0.8333, 0.3333, 0.532], ["C", 0.0, 0.6667, 0.532], ["C", 0.0, 0.1667, 0.532], ["Si", 0.1667, 0.5, 0.4905], ["Si", 0.3333, 0.8333, 0.4905], ["Si", 0.1667, 1.0, 0.4905], ["Si", 0.3333, 0.3333, 0.4905], ["Si", 0.5, 0.6667, 0.4905], ["Si", 0.5, 0.1667, 0.4905], ["Si", 0.6667, 0.5, 0.4905], ["Si", 0.8333, 0.8333, 0.4905], ["Si", 0.6667, 1.0, 0.4905], ["Si", 0.8333, 0.3333, 0.4905], ["Si", 0.0, 0.6667, 0.4905], ["Si", 0.0, 0.1667, 0.4905], ["C", 0.1667, 0.6667, 0.4767], ["C", 0.3333, 0.0, 0.4767], ["C", 0.1667, 0.1667, 0.4767], ["C", 0.3333, 0.5, 0.4767], ["C", 0.5, 0.8333, 0.4767], ["C", 0.5, 0.3333, 0.4767], ["C", 0.6667, 0.6667, 0.4767], ["C", 0.8333, 0.0, 0.4767], ["C", 0.6667, 0.1667, 0.4767], ["C", 0.8333, 0.5, 0.4767], ["C", 0.0, 0.8333, 0.4767], ["C", 0.0, 0.3333, 0.4767], ["Si", 0.1667, 0.6667, 0.4353], ["Si", 0.3333, 0.0, 0.4353], ["Si", 0.1667, 0.1667, 0.4353], ["Si", 0.3333, 0.5, 0.4353], ["Si", 0.5, 0.8333, 0.4353], ["Si", 0.5, 0.3333, 0.4353], ["Si", 0.6667, 0.6667, 0.4353], ["Si", 0.8333, 0.0, 0.4353], ["Si", 0.6667, 0.1667, 0.4353], ["Si", 0.8333, 0.5, 0.4353], ["Si", 0.0, 0.8333, 0.4353], ["Si", 0.0, 0.3333, 0.4353], ["C", 1.0, 0.5, 0.4216], ["C", 0.1667, 0.8333, 0.4216], ["C", 0.0, 0.0, 0.4216], ["C", 0.1667, 0.3333, 0.4216], ["C", 0.3333, 0.6667, 0.4216], ["C", 0.3333, 0.1667, 0.4216], ["C", 0.5, 0.5, 0.4216], ["C", 0.6667, 0.8333, 0.4216], ["C", 0.5, 1.0, 0.4216], ["C", 0.6667, 0.3333, 0.4216], ["C", 0.8333, 0.6667, 0.4216], ["C", 0.8333, 0.1667, 0.4216], ["Si", 1.0, 0.5, 0.3801], ["Si", 0.1667, 0.8333, 0.3801], ["Si", 0.0, 0.0, 0.3801], ["Si", 0.1667, 0.3333, 0.3801], ["Si", 0.3333, 0.6667, 0.3801], ["Si", 0.3333, 0.1667, 0.3801], ["Si", 0.5, 0.5, 0.3801], ["Si", 0.6667, 0.8333, 0.3801], ["Si", 0.5, 1.0, 0.3801], ["Si", 0.6667, 0.3333, 0.3801], ["Si", 0.8333, 0.6667, 0.3801], ["Si", 0.8333, 0.1667, 0.3801], ["C", 0.1667, 0.6667, 0.3662], ["C", 0.3333, 0.0, 0.3662], ["C", 0.1667, 0.1667, 0.3662], ["C", 0.3333, 0.5, 0.3662], ["C", 0.5, 0.8333, 0.3662], ["C", 0.5, 0.3333, 0.3662], ["C", 0.6667, 0.6667, 0.3662], ["C", 0.8333, 0.0, 0.3662], ["C", 0.6667, 0.1667, 0.3662], ["C", 0.8333, 0.5, 0.3662], ["C", 0.0, 0.8333, 0.3662], ["C", 0.0, 0.3333, 0.3662], ["H", 0.1667, 0.6667, 0.3428], ["H", 0.3333, 0.0, 0.3428], ["H", 0.1667, 0.1667, 0.3428], ["H", 0.3333, 0.5, 0.3428], ["H", 0.5, 0.8333, 0.3428], ["H", 0.5, 0.3333, 0.3428], ["H", 0.6667, 0.6667, 0.3428], ["H", 0.8333, 0.0, 0.3428], ["H", 0.6667, 0.1667, 0.3428], ["H", 0.8333, 0.5, 0.3428], ["H", 0.0, 0.8333, 0.3428], ["H", 0.0, 0.3333, 0.3428], ["Si", 0.9992, 0.5047, 0.0003], ["Si", 0.1683, 0.8353, 0.0001], ["Si", 0.0069, 0.0032, 0.998], ["Si", 0.1658, 0.3362, 0.9998], ["Si", 0.3316, 0.6638, 0.9996], ["Si", 0.3367, 0.1696, 0.9998], ["Si", 0.4991, 0.4996, 0.998], ["Si", 0.6663, 0.8336, 0.0072], ["Si", 0.4978, 0.002, 0.9979], ["Si", 0.6696, 0.3383, 0.9984], ["Si", 0.8347, 0.6689, 0.0016], ["Si", 0.8304, 0.1665, 0.0007], ["C", 0.1684, 0.6682, 0.0142], ["C", 0.3346, 0.002, 0.0137], ["C", 0.1682, 0.1695, 0.0132], ["C", 0.334, 0.5, 0.0134], ["C", 0.4994, 0.8354, 0.0129], ["C", 0.5024, 0.3366, 0.0133], ["C", 0.6649, 0.6663, 0.0141], ["C", 0.8362, 0.001, 0.0127], ["C", 0.6652, 0.1667, 0.0128], ["C", 0.8331, 0.5019, 0.0145], ["C", 0.0019, 0.837, 0.0138], ["C", 0.9976, 0.3338, 0.0134], ["Si", 0.1666, 0.6665, 0.0551], ["Si", 0.3339, 0.0007, 0.0548], ["Si", 0.1674, 0.167, 0.0547], ["Si", 0.3331, 0.4991, 0.0548], ["Si", 0.4991, 0.8338, 0.0555], ["Si", 0.5002, 0.3339, 0.0546], ["Si", 0.6657, 0.6655, 0.0559], ["Si", 0.8346, 0.0004, 0.0556], ["Si", 0.6658, 0.1671, 0.0546], ["Si", 0.8333, 0.4999, 0.0552], ["Si", 0.0013, 0.8345, 0.055], ["Si", 0.9995, 0.3339, 0.0549], ["C", 0.1667, 0.5, 0.0689], ["C", 0.3333, 0.8333, 0.0689], ["C", 0.1667, 1.0, 0.0689], ["C", 0.3333, 0.3333, 0.0689], ["C", 0.5, 0.6667, 0.0689], ["C", 0.5, 0.1667, 0.0689], ["C", 0.6667, 0.5, 0.0689], ["C", 0.8333, 0.8333, 0.0689], ["C", 0.6667, 1.0, 0.0689], ["C", 0.8333, 0.3333, 0.0689], ["C", 0.0, 0.6667, 0.0689], ["C", 0.0, 0.1667, 0.0689], ["Si", 0.1667, 0.5, 0.1104], ["Si", 0.3333, 0.8333, 0.1104], ["Si", 0.1667, 1.0, 0.1104], ["Si", 0.3333, 0.3333, 0.1104], ["Si", 0.5, 0.6667, 0.1104], ["Si", 0.5, 0.1667, 0.1104], ["Si", 0.6667, 0.5, 0.1104], ["Si", 0.8333, 0.8333, 0.1104], ["Si", 0.6667, 1.0, 0.1104], ["Si", 0.8333, 0.3333, 0.1104], ["Si", 0.0, 0.6667, 0.1104], ["Si", 0.0, 0.1667, 0.1104], ["C", 0.1667, 0.6667, 0.1243], ["C", 0.3333, 0.0, 0.1243], ["C", 0.1667, 0.1667, 0.1243], ["C", 0.3333, 0.5, 0.1243], ["C", 0.5, 0.8333, 0.1243], ["C", 0.5, 0.3333, 0.1243], ["C", 0.6667, 0.6667, 0.1243], ["C", 0.8333, 0.0, 0.1243], ["C", 0.6667, 0.1667, 0.1243], ["C", 0.8333, 0.5, 0.1243], ["C", 0.0, 0.8333, 0.1243], ["C", 0.0, 0.3333, 0.1243], ["Si", 0.1667, 0.6667, 0.1656], ["Si", 0.3333, 0.0, 0.1656], ["Si", 0.1667, 0.1667, 0.1656], ["Si", 0.3333, 0.5, 0.1656], ["Si", 0.5, 0.8333, 0.1656], ["Si", 0.5, 0.3333, 0.1656], ["Si", 0.6667, 0.6667, 0.1656], ["Si", 0.8333, 0.0, 0.1656], ["Si", 0.6667, 0.1667, 0.1656], ["Si", 0.8333, 0.5, 0.1656], ["Si", 0.0, 0.8333, 0.1656], ["Si", 0.0, 0.3333, 0.1656], ["C", 1.0, 0.5, 0.1793], ["C", 0.1667, 0.8333, 0.1793], ["C", 0.0, 0.0, 0.1793], ["C", 0.1667, 0.3333, 0.1793], ["C", 0.3333, 0.6667, 0.1793], ["C", 0.3333, 0.1667, 0.1793], ["C", 0.5, 0.5, 0.1793], ["C", 0.6667, 0.8333, 0.1793], ["C", 0.5, 1.0, 0.1793], ["C", 0.6667, 0.3333, 0.1793], ["C", 0.8333, 0.6667, 0.1793], ["C", 0.8333, 0.1667, 0.1793], ["Si", 1.0, 0.5, 0.2208], ["Si", 0.1667, 0.8333, 0.2208], ["Si", 0.0, 0.0, 0.2208], ["Si", 0.1667, 0.3333, 0.2208], ["Si", 0.3333, 0.6667, 0.2208], ["Si", 0.3333, 0.1667, 0.2208], ["Si", 0.5, 0.5, 0.2208], ["Si", 0.6667, 0.8333, 0.2208], ["Si", 0.5, 1.0, 0.2208], ["Si", 0.6667, 0.3333, 0.2208], ["Si", 0.8333, 0.6667, 0.2208], ["Si", 0.8333, 0.1667, 0.2208], ["C", 0.1667, 0.6667, 0.2347], ["C", 0.3333, 0.0, 0.2347], ["C", 0.1667, 0.1667, 0.2347], ["C", 0.3333, 0.5, 0.2347], ["C", 0.5, 0.8333, 0.2347], ["C", 0.5, 0.3333, 0.2347], ["C", 0.6667, 0.6667, 0.2347], ["C", 0.8333, 0.0, 0.2347], ["C", 0.6667, 0.1667, 0.2347], ["C", 0.8333, 0.5, 0.2347], ["C", 0.0, 0.8333, 0.2347], ["C", 0.0, 0.3333, 0.2347], ["H", 0.1667, 0.6667, 0.2581], ["H", 0.3333, 0.0, 0.2581], ["H", 0.1667, 0.1667, 0.2581], ["H", 0.3333, 0.5, 0.2581], ["H", 0.5, 0.8333, 0.2581], ["H", 0.5, 0.3333, 0.2581], ["H", 0.6667, 0.6667, 0.2581], ["H", 0.8333, 0.0, 0.2581], ["H", 0.6667, 0.1667, 0.2581], ["H", 0.8333, 0.5, 0.2581], ["H", 0.0, 0.8333, 0.2581], ["H", 0.0, 0.3333, 0.2581], ["Mg", 0.9921, 0.6781, 0.9447], ["O", 0.8207, 0.2562, 0.7256], ["O", 0.0952, 0.4979, 0.7444], ["O", 0.8466, 0.9838, 0.6873], ["Mg", 0.8429, 0.0019, 0.7755], ["O", 0.5715, 0.1687, 0.6814], ["B", 0.829, 0.7193, 0.7439], ["O", 0.1534, 0.1391, 0.6844], ["O", 0.8971, 0.5208, 0.8593], ["Mg", 0.9729, 0.4357, 0.7085], ["B", 0.8222, 0.092, 0.9381], ["Mg", 0.3581, 0.1774, 0.8119], ["Mg", 0.9493, 0.9342, 0.9237], ["O", 0.8179, 0.6583, 0.6375], ["Mg", 0.238, 0.0607, 0.8691], ["O", 0.8308, 0.6715, 0.9666], ["O", 0.4948, 0.1864, 0.9008], ["O", 0.3104, 0.6488, 0.9072], ["Mg", 0.9849, 0.7014, 0.8825], ["B", 0.0487, 0.0132, 0.8162], ["Mg", 0.3753, 0.5441, 0.9347], ["O", 0.0212, 0.0211, 0.9622], ["O", 0.1615, 0.3158, 0.6361], ["O", 0.9775, 0.8254, 0.691], ["O", 0.1671, 0.8298, 0.9647], ["Mg", 0.0124, 0.999, 0.7178], ["Mg", 0.1741, 0.9792, 0.6607], ["O", 0.1266, 0.1011, 0.9011], ["B", 0.3488, 0.3858, 0.7736], ["O", 0.2719, 0.9001, 0.6854], ["Mg", 0.6705, 0.4837, 0.656], ["O", 0.8338, 0.1642, 0.9641], ["B", 0.5775, 0.1671, 0.6516], ["O", 0.8835, 0.7363, 0.9129], ["O", 0.5289, 0.0359, 0.7698], ["Mg", 0.0532, 0.5815, 0.8285], ["O", 0.5077, 0.5128, 0.9624], ["O", 0.9981, 0.9919, 0.6369], ["O", 0.72, 0.0006, 0.7281], ["O", 0.5534, 0.7532, 0.8415], ["O", 0.3421, 0.1729, 0.964], ["B", 0.981, 0.7122, 0.7038], ["Mg", 0.5085, 0.1828, 0.9439], ["O", 0.9362, 0.6832, 0.7344], ["O", 0.1721, 0.1076, 0.8316], ["Mg", 0.0633, 0.3192, 0.763], ["O", 0.3734, 0.3344, 0.701], ["Mg", 0.993, 0.5848, 0.7649], ["O", 0.9698, 0.1511, 0.7371], ["B", 0.3241, 0.849, 0.7054], ["B", 0.138, 0.8646, 0.7968], ["B", 0.9557, 0.3451, 0.6493], ["O", 0.4247, 0.3126, 0.7772], ["O", 0.2649, 0.9866, 0.7897], ["B", 0.2561, 0.2024, 0.7071], ["O", 0.0188, 0.6214, 0.6917], ["O", 0.3342, 0.7249, 0.6989], ["Mg", 0.5321, 0.4224, 0.7331], ["O", 0.1487, 0.8202, 0.635], ["B", 0.7274, 0.9162, 0.705], ["O", 0.2757, 0.349, 0.9111], ["O", 0.6939, 0.6092, 0.7481], ["B", 0.4553, 0.9094, 0.7554], ["O", 0.9965, 0.4765, 0.6359], ["B", 0.6031, 0.278, 0.7021], ["B", 0.5204, 0.2765, 0.8768], ["Mg", 0.4257, 0.7532, 0.8724], ["O", 0.396, 0.9307, 0.8627], ["O", 0.4983, 0.4829, 0.6385], ["B", 0.7694, 0.3984, 0.8662], ["O", 0.5846, 0.9162, 0.899], ["Mg", 0.6902, 0.62, 0.936], ["O", 0.1131, 0.2782, 0.8688], ["B", 0.2558, 0.8257, 0.8573], ["Mg", 0.5917, 0.7186, 0.7523], ["Mg", 0.3014, 0.614, 0.7373], ["Mg", 0.9507, 0.3039, 0.88], ["B", 0.6129, 0.787, 0.8171], ["O", 0.3576, 0.9106, 0.7335], ["O", 0.4509, 0.7811, 0.7585], ["O", 0.7569, 0.9405, 0.9359], ["O", 0.3393, 0.6677, 0.9643], ["Mg", 0.2001, 0.198, 0.9436], ["O", 0.648, 0.3023, 0.6364], ["O", 0.8465, 0.1988, 0.783], ["O", 0.6699, 0.3365, 0.9632], ["O", 0.8669, 0.8604, 0.7474], ["Mg", 0.3677, 0.0885, 0.7519], ["O", 0.1331, 0.7123, 0.9123], ["B", 0.1654, 0.604, 0.9067], ["O", 0.0567, 0.4643, 0.9061], ["O", 0.1066, 0.7222, 0.7948], ["Mg", 0.9986, 0.152, 0.6618], ["O", 0.16, 0.3397, 0.9638], ["O", 0.3267, 0.1567, 0.6371], ["O", 0.0032, 0.3799, 0.8173], ["O", 0.2288, 0.6878, 0.8516], ["O", 0.6757, 0.8187, 0.7924], ["O", 0.2217, 0.3445, 0.7885], ["O", 0.6218, 0.7754, 0.7024], ["O", 0.8372, 0.4123, 0.7861], ["Mg", 0.692, 0.2265, 0.7598], ["Mg", 0.8365, 0.8299, 0.6593], ["B", 0.1739, 0.2514, 0.8927], ["O", 0.9963, 0.5106, 0.9648], ["Mg", 0.5781, 0.0754, 0.8797], ["O", 0.7567, 0.2619, 0.8667], ["O", 0.6701, 0.4212, 0.6952], ["O", 0.1438, 0.8547, 0.8601], ["O", 0.9588, 0.0647, 0.8105], ["O", 0.8926, 0.1783, 0.9155], ["Mg", 0.1821, 0.6999, 0.6621], ["B", 0.6356, 0.8506, 0.9168], ["B", 0.8899, 0.3273, 0.7975], ["O", 0.5844, 0.7073, 0.9182], ["Mg", 0.3172, 0.8118, 0.942], ["O", 0.2239, 0.1203, 0.7317], ["O", 0.9951, 0.3343, 0.6765], ["O", 0.6499, 0.4091, 0.8748], ["O", 0.4281, 0.2243, 0.8537], ["O", 0.8644, 0.2078, 0.6357], ["B", 0.842, 0.1429, 0.7284], ["O", 0.3302, 0.675, 0.6385], ["O", 0.6605, 0.8221, 0.6387], ["Mg", 0.4925, 0.7476, 0.6668], ["O", 0.5245, 0.0375, 0.6371], ["Mg", 0.0031, 0.3586, 0.9434], ["O", 0.3997, 0.4995, 0.7529], ["Mg", 0.3226, 0.3191, 0.6578], ["Mg", 0.1068, 0.2624, 0.8259], ["O", 0.0218, 0.8808, 0.8063], ["O", 0.4859, 0.9968, 0.9618], ["O", 0.5542, 0.2431, 0.7307]]}, "definitions": "The barrier for holes is the channel's valence edge less the insulator's, and that for electrons is the insulator's conduction edge less the channel's. By our own rule, the glass's valence edge passes over one filled level for every 20 anions, which in oxides usually puts it 0.2 to 0.7 eV under the highest, and with nitrogen can put it further. Its conduction edge passes over up to as many empty levels that are spread over fewer than ten atoms.", "run_times": ["r²SCAN and HSE06 on the channel's crystal (8 atoms): 8 s on 16 vCPUs (Intel Xeon).", "melt, quench and vibrations of the glass with PET-MAD, 6 runs (132 atoms): 3,853 to 4,611 s each on 4 vCPUs (AMD EPYC).", "r²SCAN relaxation of the glass in the DFT code, 6 runs (132 atoms): 146 to 517 s each on 16 vCPUs (AMD EPYC, Intel Xeon).", "levels of the glass in the DFT code, once with HSE06 and twice with dielectric-dependent PBE0, 6 runs (132 atoms): 343 to 592 s each on 16 vCPUs (Intel Xeon).", "melt and quench of the insulator on the channel with PET-MAD, 10 runs (301 atoms): 1,231 to 1,827 s each on 16 vCPUs (AMD EPYC).", "r²SCAN relaxation of the stack in the DFT code, 10 runs (397 atoms): 206 to 547 s each on 16 vCPUs (Intel Xeon)."]}